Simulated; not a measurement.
{"formula": "PbEr2S4", "space_group": "Pnma", "property": "electronic permittivity and Born charges", "method": {"name": "HSE06 perturbation theory, with the ions held, on the structure from r²SCAN", "program": "our DFT code", "known_error": "In our tests of HSE06 on 19 crystals without moments, the electronic permittivity was typically 2% from the measured one, and at worst 35% too low, but no tested crystal had 4f in the core."}, "notes": ["The indices and the reflectance, at normal incidence, hold well below the gap and above the vibrations, and the polarisability is by Clausius and Mossotti's relation. A single permittivity is a mean over directions, and the single index and the reflectance follow from the mean electronic permittivity. The principal indices are listed lowest first, and the birefringence is their spread.", "Tensors have x along a and y in the plane of a and b, and a Born tensor is that of the atom at its site's listed position, with a row for each direction of the field. An element's sites are numbered in the structure's order.", "The structure's stability wasn't tested in HSE06.", "The values leave out spin–orbit coupling.", "The remaining notes are on the crystal's structure and ground state.", "Er is calculated as trivalent, with its 4f electrons held in the core, so their moment and levels are left out. Its PAW file is pslibrary's, regenerated with an added f projector that was set by agreement with VASP.", "The gap in r²SCAN is usually too narrow, but the 4f levels that are left out, above all Pr's and Tb's, can really lie inside a wide gap, and make the real one narrower still.", "With spin–orbit coupling a gap in r²SCAN is usually too narrow, so it needn't be nearer the real one than the gap without.", "The ground state's values with spin–orbit coupling are our DFT code's without it, plus the changes that VASP finds in r²SCAN, since our DFT code can't add it with our PAW files that hold 4f electrons in the core."], "caution": "Some of these results are doubtful; see the notes after them.", "values": {"electronic_permittivity": 6.76, "refractive_index": 2.6, "principal_refractive_indices": [2.588, 2.596, 2.618], "birefringence": 0.03, "reflectance_below_the_gap": 0.198, "electronic_polarisability_Å3_per_formula_unit": 26.5, "electronic_permittivity_tensor": [[6.74, 0, 0], [0, 6.86, 0], [0, 0, 6.7]], "born_charges_e": [{"site": "Pb", "mean": 3.94, "tensor": [[4.3, 0, 0.05], [0, 3.88, 0], [0.02, 0, 3.65]]}, {"site": "Er1", "mean": 3.99, "tensor": [[3.35, 0, -0.26], [0, 4.15, 0], [-0.5, 0, 4.47]]}, {"site": "Er2", "mean": 3.84, "tensor": [[3.6, 0, -0.02], [0, 4.23, 0], [-0.37, 0, 3.69]]}, {"site": "S1", "mean": -2.96, "tensor": [[-3.0, 0, -0.5], [0, -3.11, 0], [-0.06, 0, -2.75]]}, {"site": "S2", "mean": -2.97, "tensor": [[-3.0, 0, -0.03], [0, -3.21, 0], [-0.06, 0, -2.69]]}, {"site": "S3", "mean": -2.98, "tensor": [[-2.33, 0, 0.49], [0, -3.42, 0], [0.44, 0, -3.18]]}, {"site": "S4", "mean": -2.87, "tensor": [[-2.91, 0, 0.34], [0, -2.51, 0], [0.26, 0, -3.18]]}]}, "structure": {"cell": {"a": 11.982, "b": 3.939, "c": 14.298}, "sites": [["Pb", "4c", 0.2251, 0.25, 0.163], ["Er", "4c", 0.0607, 0.25, 0.3907], ["Er", "4c", 0.0835, 0.25, 0.8994], ["S", "4c", 0.0878, 0.25, 0.5766], ["S", "4c", 0.2942, 0.25, 0.8306], ["S", "4c", 0.3734, 0.25, 0.527], ["S", "4c", 0.4827, 0.25, 0.2876]], "relaxed_in": "r²SCAN", "starting_structure": "a calculated one from the Materials Project"}, "ground_state": {"method": "r²SCAN", "program": "our DFT code", "energy_above_hull_meV_per_atom": 0, "magnetic_order_without_4f_moments": "none"}, "notes_on_the_results": {"notes": ["The field's k-mesh was a little too coarse. So HSE06's response is corrected by two thirds of the change that r²SCAN shows from that mesh to a converged one, since HSE06's electronic permittivity changed by about that share in our tests. Uncorrected, the mean electronic permittivity is 6.55.", "The remaining notes are on the crystal's structure and ground state.", "The ground state's band edges weren't searched for again with spin–orbit coupling, so its gap with that may be too wide."]}, "run_times": {"this_property": ["Our DFT code, HSE06 single point (28 atoms, 8 k-points): 4.8 min on 16 vCPUs (Intel Xeon).", "Our DFT code, HSE06 DFPT permittivity and Born charges with their ground state (28 atoms, 8 k-points): 28 min on 32 vCPUs (Intel Xeon).", "Our DFT code, r²SCAN DFPT permittivity and Born charges with their ground state, 2 runs (28 atoms): 3.1 min (8 k-points) and 12 min (24 k-points, 160-point k-mesh for the field's response in a reduced basis) on 16 vCPUs (Intel Xeon).", "Together these used 20 vCPU-hours."]}}